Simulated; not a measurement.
{"formula": "Pb2Cu3O2(NO3)2(SeO3)2", "space_group": "Cmc2_1", "property": "lattice thermal conductivity", "of": {"temperature_K": 300}, "method": {"name": "the phonons' Boltzmann equation with three-phonon, four-phonon and isotope scattering but none by spins, and wave-like tunnelling between branches, on forces from r²SCAN+rVV10", "program": "The DFT code, phono3py 4.13 and FourPhonon 1.3, with our own scripts for the force constants", "known_error": "In our tests near 300 K, some in PBEsol, crystals that were too anharmonic for this method or had imaginary modes came out at 0.3 to 4 times the measured value."}, "notes": ["The crystal is taken as perfectly ordered, and any mixing of its elements on one kind of site, as in a solid solution, would usually lower the conductivity, and greatly if their masses differ widely.", "The forces are those of the ferromagnetic state that was calculated, at 0 K. Heat that the spins carry is left out, and so is their scattering of phonons. That scattering would lower the lattice's part, above all where the spins are disordered. In our test at 300 K, MnF₂, MnO and MnTe, and NiO and Fe₂O₃ with a U, came out at 0.7 to 1.4 times their measured conductivities, but Cr₂O₃ at 3.4 times.", "An element's sites are numbered in the order in which the structure lists them.", "Wavevectors q are in the reciprocal axes of the conventional cell.", "The vibrations are calculated without spin–orbit coupling, which can shift them with such heavy atoms.", "The remaining notes are on the crystal's structure and ground state.", "r²SCAN binds monovalent Cu in oxides too weakly against divalent Cu and the metal, by about 0.1 eV for each Cu atom in our test against measurement. So it makes Cu₂O unstable against CuO and Cu, though the real one is stable.", "Without a U, the gap in r²SCAN+rVV10 of a compound with moments on an open d shell can be several times too narrow.", "r²SCAN+rVV10 can choose the wrong magnetic order, or give one to a crystal that really has none."], "caution": "Some of these results are doubtful; see the notes after them.", "structure": {"cell": {"a": 5.609, "b": 12.359, "c": 19.316}, "sites": [["Pb", "4a", 0, 0.0314, 0], ["Pb", "4a", 0, 0.2673, 0.1959], ["Cu", "4a", 0, 0.1172, 0.3484], ["Cu", "8b", 0.2499, 0.367, 0.3489], ["N", "4a", 0, 0.3559, 0.6443], ["N", "4a", 0, 0.4038, 0.0471], ["Se", "4a", 0, 0.0332, 0.7118], ["Se", "4a", 0, 0.2668, 0.4855], ["O", "4a", 0, 0.0347, 0.8762], ["O", "4a", 0, 0.0901, 0.2515], ["O", "4a", 0, 0.1438, 0.4452], ["O", "4a", 0, 0.2691, 0.322], ["O", "4a", 0, 0.2859, 0.6918], ["O", "4a", 0, 0.4669, 0.9964], ["O", "8b", 0.1939, 0.3725, 0.0727], ["O", "8b", 0.1938, 0.3897, 0.6206], ["O", "8b", 0.2373, 0.0928, 0.7517], ["O", "8b", 0.237, 0.3273, 0.4461]], "relaxed_in": "r²SCAN+rVV10", "starting_structure": "a calculated one from the Materials Project"}, "values": {"conductivity_W_per_m_K": null}, "ground_state": {"method": "r²SCAN+rVV10", "program": "dft", "energy_above_hull_meV_per_atom": 21, "magnetic_order": "ferromagnetic", "kind_of_order_is_decided_in_this_method": false}, "notes_on_the_results": {"notes": ["The conductivity isn't settled, since the calculation gives its phonons a mean width of 22.8% of their frequencies, counting none as over 100%, which is too wide for the method, whose limit is 8%. That width may be the method's error, since the crystal has stiff bonds, with phonons up to 1402 cm⁻¹, and where such bonds swing, as in a molecular ion, this method can overstate four-phonon scattering. Without four-phonon scattering, whose calculated rates are unsure once they are so high, the mean width would be 3.7%. The fitted force constants give no imaginary phonon.", "Much of the heat would pass by tunnelling between modes, which this method overestimates in a crystal of weakly bound layers, chains or molecules. The solution itself came to 0.72 W/(m K), as a mean over directions. That and the figures below may be far off, and count as no values. In our tests, crystals that were too anharmonic mostly came out at 0.4 to 0.9 times their measured conductivities, but CuI at 4 times. The force constants were fitted to the forces in 70 randomly displaced supercells, with Born charges found by perturbation theory with PBEsol+U, on the crystal as relaxed in that, with a U of 7 eV on Cu.", "By direction, the solution came to 0.82 W/(m K) along a, 0.84 along b and 0.51 along c. The lowest isn't settled, since much of it is tunnelling between modes, which this method overestimates across weakly bound layers or chains.", "The heat capacity is 2.06 MJ/(m³ K). In displacements as large as classical thermal motion's, the cubic forces are 14% of the harmonic ones. The strongest bonds set that figure, which says little of a loosely held atom. Over all the modes, most of which carry little heat, the phonons' widths are on average 22.8% of their frequencies, and would be 3.7% without four-phonon scattering. Four-phonon collisions make 29% of the scattering of those that carry the heat.", "Half of the heat is carried by phonons below 43 cm⁻¹, and nine tenths below 317, in a spectrum that reaches 1402 and whose widest gap runs from 1075 to 1345. Half is carried by free paths of over 2.9 nm, in modes that hold 1.1% of the heat capacity. Half is carried by phonons that are faster than 1.6 km/s, and half by those that live longer than 1.9 ps. These medians follow whichever modes still carry the heat, so more scattering can raise them.", "By frequency, in steps of 50 cm⁻¹ from zero, the shares of the heat are 58, 6, 1, 4, 12, 7, 4, 1, 1 and 2%, with 4% above 500. By branch, counted from the lowest at each wavevector, the first 6 carry 10, 14, 9, 6, 15 and 3%, and the other 132 together 43%.", "These are the 8 modes with the largest shares of the heat on this mesh of 90 wavevectors, each with its number of equivalent wavevectors, its frequency, speed and lifetime, and their joint share: branch 5 at q = (0, 1/3, 0), ×2, 38 cm⁻¹, 3.9 km/s, 5.6 ps, 7.0%; branch 5 at q = (0, 1/3, 1/3), ×4, 43 cm⁻¹, 3.5 km/s, 4.2 ps, 7.0%; branch 1 at q = (0, 0, 1/3), ×2, 10 cm⁻¹, 1.7 km/s, 32 ps, 4.2%; branch 2 at q = (0, 0, 1/3), ×2, 12 cm⁻¹, 2.1 km/s, 19 ps, 3.8%; branch 2 at q = (0, 1/3, 0), ×2, 21 cm⁻¹, 2.2 km/s, 8.4 ps, 3.5%; branch 3 at q = (0, 0, 1/3), ×2, 18 cm⁻¹, 2.5 km/s, 8.7 ps, 2.4%; branch 3 at q = (0, 1/3, 1/3), ×4, 23 cm⁻¹, 1.9 km/s, 4.5 ps, 2.4%; branch 2 at q = (1/5, 0, 0), ×2, 22 cm⁻¹, 1.9 km/s, 5.2 ps, 2.3%. The modes nearest Γ also stand for the longer waves that the mesh misses, so their shares, and those of the lowest frequencies, depend on the mesh. The four-phonon rates are sampled at random, so the lifetime and share of a mode that is scattered mostly that way can be far off.", "It would be 32% higher without four-phonon scattering, the same with one isotope of each element, and the same by relaxation times, which treat every collision as resisting the flow. Tunnelling between modes gives 58% of it, or 0.42 W/(m K), which is left out of the shares of the heat above. Our own correction for the longest sound waves, which phono3py's mesh samples poorly, gives 5% of the conductivity. In grains of 100 nm, whose walls scatter every phonon, it is 0.70 W/(m K), or 97% as much. That includes 0.42 W/(m K) of tunnelling, which was calculated again with the walls' scattering added to the modes' widths. Of the heat in those grains, tunnelling aside, half is carried below 44 cm⁻¹ and nine tenths below 326, and the lowest three branches carry 30%. Tunnelling isn't calculated again for the mean values without four-phonon scattering and with one isotope of each element, but is held at 0.42 W/(m K).", "By the fitted force constants, the lowest optical mode at Γ is 23 cm⁻¹, moving the atoms mostly along a, with 45% of its kinetic energy on Pb (24% on Pb1 and 21% on Pb2), 22% on Cu (15% on Cu2), 17% on O and 15% on Se; and the lowest mode of the waves that double the cell, at q = (0, 0, 1/2), is 15 cm⁻¹, moving the atoms mostly along a, with 43% of its kinetic energy on Pb (22% on Pb1 and 21% on Pb2), 20% on O, 19% on Cu (13% on Cu2) and 15% on Se. Under 40 cm⁻¹ the fit can be off by tens of cm⁻¹, and can hide a weak instability. A mode can be low because its atoms are heavy, so these shares needn't show which atom is held most loosely.", "At 300 K its phonons are strongly damped. Heat then also shifts their frequencies, which is left out, and can change the value by a third or more. The widths and the four-phonon share may be too high, and the conductivity too low, since the crystal has stiff bonds, with phonons up to 1402 cm⁻¹, and where such bonds swing, as in a molecular ion, this method can overstate four-phonon scattering.", "A separate calculation of its harmonic spectrum, by frozen waves, found no imaginary mode at its own wavevectors.", "The remaining notes are on the crystal's structure and ground state.", "The magnetic order is undecided, since the lowest states are too close to rank with confidence."]}, "run_times": {"this_property": ["Drawing of randomly displaced supercells: 7 s on 4 vCPUs (AMD EPYC).", "r²SCAN+rVV10 single point, 74 runs (spin-polarised): from 29 s (138 atoms, 3 k-points) to 8.1 min (138 atoms, 18 k-points) on 16 vCPUs, summing to 2.9 h.", "PBEsol+U single point, 2 runs (46 atoms, 16 k-points, spin-polarised): 83 to 85 s each on 4 vCPUs (Intel Xeon).", "PBEsol+U search for the lowest filling of the orbitals (46 atoms, 9 k-points, spin-polarised, light settings): 12 min on 4 vCPUs (Intel Xeon).", "PBEsol+U relaxation, 2 runs (46 atoms, spin-polarised): 39 s (16 k-points, 8 steps) and 86 s (54 k-points, 2 steps) on 16 vCPUs.", "PBEsol+U single point with band energies, 2 runs (46 atoms, 54 k-points, spin-polarised): 49 s (bands at 16 k-points) and 75 s (bands at 29 k-points) on 16 vCPUs (AMD EPYC).", "PBEsol+U DFPT permittivity and Born charges with their ground state (46 atoms, 30 k-points, further k-points of its own for the field's response, spin-polarised): 2.5 min on 16 vCPUs (AMD EPYC).", "phono3py and FourPhonon, phonon Boltzmann transport with three-phonon scattering and randomly sampled four-phonon processes, after a fit of force constants to given forces (46 atoms, 90 three-phonon q-points): 21 min on 16 vCPUs (Intel Xeon).", "Together these used 55 vCPU-hours."]}}